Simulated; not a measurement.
{"formula": "Ti3TaZn2", "space_group": "Pmmm", "property": "plasma frequency and Fermi velocity", "method": {"name": "r²SCAN", "program": "The DFT code and BoltzTraP2 26.3.1", "known_error": "In our tests on 28 metals, its plasma frequencies missed the measured ones by 13% in the median and were mostly too high, most of all in the magnets Fe and FeSn, at 1.7 and 2.6 times the measured."}, "notes": ["BoltzTraP2 interpolated the bands from 1276 irreducible k-points. The sums over the Fermi surface are at 300 K, without spin–orbit coupling. The plasma frequency is Drude's, unscreened. All electrons are taken to have one mean free path λ, which isn't calculated. Correlations that make electrons heavier are left out.", "These are the figures of the magnetic order that is given, and can change much with that order.", "The remaining notes are on the crystal's structure and ground state.", "r²SCAN can give a metal moments that are too large, or that the real one lacks, and can choose the wrong order."], "structure": {"cell": {"a": 2.973, "b": 3.495, "c": 9.326}, "sites": [["Ti", "1a", 0, 0, 0], ["Ti", "2q", 0, 0, 0.3252], ["Ta", "1h", 0.5, 0.5, 0.5], ["Zn", "2t", 0.5, 0.5, 0.1652]], "relaxed_in": "r²SCAN", "starting_structure": "a calculated one from the Alexandria database"}, "values": {"plasma_frequency_eV": 3.65, "rms_fermi_velocity_1e5_m_per_s": 3.41, "resistivity_times_mean_free_path_1e-16_ohm_m2": 13.5, "lowest_plasma_frequency_eV": 2.07, "highest_plasma_frequency_eV": 4.47, "resistivity_times_mean_free_path_along_best_axis_1e-16_ohm_m2": 9.25, "resistivity_times_mean_free_path_along_worst_axis_1e-16_ohm_m2": 37.2}, "ground_state": {"method": "r²SCAN", "program": "dft", "energy_above_hull_meV_per_atom": 36, "magnetic_order": "antiferromagnetic"}, "notes_on_the_results": {"notes": ["The plasma frequency is 4.47 eV along a, 3.95 along b and 2.07 along c, with a root mean square of 3.65. On their own k-mesh, these sums have 0.71 states per eV and atom at the Fermi level.", "The resistivity times λ is 9.25 × 10⁻¹⁶ Ω m² along a, 11.6 along b and 37.2 along c, with a harmonic mean of 13.5.", "The remaining notes are on the crystal's structure and ground state.", "The crystal's relaxation began in space group P4/mmm with 6 atoms in the primitive cell, and didn't keep that symmetry."]}, "run_times": {"this_property": ["r²SCAN single point with band energies, 8 runs (12 atoms, 512 k-points, spin-polarised): from 26 s (bands at 79 k-points) to 61 s (bands at 638 k-points) on 16 vCPUs (AMD EPYC), summing to 6.0 min.", "BoltzTraP2, band interpolation and Boltzmann transport, 4 runs (12 atoms, 22 bands): from 6 s (79 irreducible k-points) to 15 s (1,276 irreducible k-points) on 4 vCPUs (AMD EPYC), summing to 34 s.", "Together these used 99 vCPU-minutes."]}}